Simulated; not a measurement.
{"formula": "Tl5Nb2Cl12", "space_group": "C2/m", "property": "magnetic ground state among collinear orders", "method": {"name": "r²SCAN+rVV10", "program": "dft", "known_error": "On insulators without a U in our tests, it told rightly whether a magnet has a net moment or is an antiferromagnet in 124 of 135, missed measured ordered moments by 0.4 μB on average, and gave an order to 9 of 22 that really have none. Its competing phases and elements may have used any of our builds. Put on one zero, their energies agreed within 0.13 meV per atom in nine of ten, but about one magnetic run in fifty ended in another state."}, "notes": ["The moments are spins alone, and a site's is that within a sphere whose radius is about 0.4 of its atom's shortest bond.", "The values with spin–orbit coupling rest on a further run, with no atom moved and the spins started along c. All the others leave it out."], "caution": "Some of these results are doubtful; see the notes after them.", "structure": {"cell": {"a": 16.752, "b": 6.935, "c": 9.386, "beta": 97.42}, "sites": [["Tl", "2a", 0, 0, 0], ["Tl", "4i", 0.2698, 0, 0.2035], ["Tl", "4i", 0.2602, 0, 0.7913], ["Nb", "4h", 0, 0.2117, 0.5], ["Cl", "4i", -0.0495, 0, 0.3027], ["Cl", "4i", 0.5351, 0, 0.6717], ["Cl", "8j", 0.1316, 0.2391, 0.4359], ["Cl", "8j", 0.1488, 0.2508, -0.004]], "relaxed_in": "r²SCAN+rVV10", "starting_structure": "a calculated one from the Alexandria database"}, "values": {"magnetic_order": "antiferromagnetic", "kind_of_order_is_decided_in_this_method": false, "net_moment_μB_per_formula_unit": 0.0, "site_moments_μB": {"Nb": [0.26, -0.26]}, "with_spin_orbit": {"sizes_of_spin_moments_μB": {"Nb": 0.26}}, "without_it_on_the_same_k_points": {"sizes_of_spin_moments_μB": {"Nb": 0.26}}, "list_of_orders": [{"order": "the ground state's order (spins opposed in none of the Nb–Nb pairs at 4.00 Å, all at 8.39 Å and all at 9.39 Å)", "energy_meV_per_magnetic_atom": -0.5}, {"order": "spins opposed in none of the Nb–Nb pairs at 4.00 Å, none at 8.39 Å and all at 9.39 Å", "energy_meV_per_magnetic_atom": -0.3}, {"order": "spins opposed in all of the Nb–Nb pairs at 4.00 Å, half at 8.39 Å and all at 9.39 Å", "energy_meV_per_magnetic_atom": -0.2}, {"order": "spins opposed in none of the Nb–Nb pairs at 4.00 Å, all at 8.39 Å and none at 9.39 Å", "energy_meV_per_magnetic_atom": -0.1}, {"order": "parallel spins", "energy_meV_per_magnetic_atom": 0}]}, "ground_state": {"method": "r²SCAN+rVV10", "program": "dft", "energy_above_hull_meV_per_atom": 94}, "notes_on_the_results": {"notes": ["By their coarse meshes of k-points, the list's energies can be several meV off.", "The crystal's relaxation moved far from the starting structure.", "The magnetic order is undecided, since the lowest states are too close to rank with confidence. One of them has a net moment of 1.0 μB per formula unit, and the values are for another. Spins are parallel out to 6.93 Å, and opposed in all of the Nb–Nb pairs at 8.39 Å and in all at 9.07 Å.", "This is the lowest state found from 18 collinear starts. The list's distances and energies, per Nb, are from rougher runs with fewer k-points, on the structure relaxed from parallel spins. With the full k-points, and relaxed only where that promised a gain, this state lies 0.5 meV per Nb below parallel spins. Relaxing this order promised next to no gain, so its structure is the one to which the parallel start relaxed. The gap depends on the order: in r²SCAN+rVV10 and on the same k-points, another state, with a net moment of 1.0 μB per formula unit, has a gap that is 0.06 eV narrower. The list leaves out further states, from +0.1 up.", "Where a spin is spread over several atoms, as here, the gap in r²SCAN+rVV10 was typically about half of HSE06's in our tests."]}}